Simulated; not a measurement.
{"formula": "Cs2GdTmS4", "space_group": "P-3m1", "property": "relaxed structure and formation energy", "method": {"name": "r²SCAN+rVV10", "program": "our DFT code"}, "notes": ["A learned potential took the relaxation's first steps, and DFT finished it. No distortion of lower symmetry was looked for, except any that an order of spins or orbitals brings, so the crystal may be unstable against one.", "The hull is built from a list of measured and predicted phases of these elements, in the same method. Most of those were relaxed by a learned potential and then loosely by DFT, which in a few left the potential's cell as it was.", "A label such as S1 counts that element's sites, in the structure's order.", "Our list of phases has no other structure of this formula, so none was compared.", "Tm is calculated as trivalent, with its 4f electrons held in the core, so their moment and levels are left out. Its PAW file is pslibrary's, regenerated with an added f projector that was set by agreement with VASP.", "Holding 4f in the core leaves false steps in formation energy from one lanthanide to the next. The energy above the hull mostly cancels these steps. A frozen 4f shell overstates the lanthanides' contraction. In our r²SCAN tests against measured cells, insulators' volumes were typically 2% too large with Pr or Nd and 1 to 2% too small with Dy to Tm, against 0.5% too large with Y, La or Lu. Tm's empty 4f level may really lie below the conduction band, and narrow the gap.", "Its gap is called direct or indirect in the zone of the magnetic cell, which is twice as large as the crystal's primitive cell and folds its bands.", "The gap in r²SCAN+rVV10 is usually too narrow, unless a real 4f level lies inside it.", "r²SCAN+rVV10 can choose the wrong magnetic order, or give one to a crystal that really has none."], "structure": {"cell": {"a": 4.049, "c": 16.007}, "sites": [["Cs", "2d", "1/3", "2/3", 0.2522], ["Gd", "1a", 0, 0, 0], ["Tm", "1b", 0, 0, 0.5], ["S", "2d", "1/3", "2/3", 0.589], ["S", "2d", "1/3", "2/3", 0.9061]], "relaxed_in": "r²SCAN+rVV10", "before_relaxation": {"source": "a calculated one from the Open Quantum Materials Database", "space_group": "P-3m1", "cell": {"a": 4.088, "c": 16.077}, "sites": [["Cs", "2d", "1/3", "2/3", 0.2517], ["Gd", "1a", 0, 0, 0], ["Tm", "1b", 0, 0, 0.5], ["S", "2d", "1/3", "2/3", 0.589], ["S", "2d", "1/3", "2/3", 0.9069]]}}, "values": {"formation_energy_eV_per_atom": -2.156, "energy_above_hull_meV_per_atom": 3, "band_gap_eV": 2.5, "gap_is_direct": true, "least_direct_gap_eV": 2.5, "density_g_per_cm3": 5.26, "volume_Å3_per_atom": 28.4, "magnetic_order_without_the_4f_moments_of_Tm": "antiferromagnetic", "kind_of_order_is_decided_in_this_method": true, "net_moment_without_the_4f_moments_of_Tm_μB_per_formula_unit": 0.0, "dimensions_of_bonding": 3, "is_polar": false, "nearest_neighbours_Å": {"Tm–S": 2.74, "Gd–S": 2.78, "Cs–S": 3.45}, "neighbours": {"Cs": "6 S at 3.45 Å [distorted CsS₆ trigonal prism]", "Gd": "6 S at 2.78 Å [GdS₆ octahedron, angles 86 to 94°]", "Tm": "6 S at 2.74 Å [TmS₆ octahedron, angles 85 to 95°]", "S1": "3 Tm at 2.74 Å and 3 Cs at 3.45 Å", "S2": "3 Gd at 2.78 Å and 3 Cs at 3.45 Å"}, "lowest_mixture_of_other_formulas": [{"formula": "CsTmS2", "space_group": "P6_3/mmc", "share_of_atoms": 0.5, "formation_energy_eV_per_atom": -2.178, "structure_is_from": "the Materials Project"}, {"formula": "CsGdS2", "space_group": "P6_3/mmc", "share_of_atoms": 0.5, "formation_energy_eV_per_atom": -2.139}], "energy_above_that_mixture_meV_per_atom": 3}, "notes_on_the_results": {"notes": ["Through its 6 S, Gd shares edges with 6 Gd. Through its 6 S, Tm shares edges with 6 Tm. That count leaves out Cs.", "The formation energy is relative to bcc Cs, ferromagnetic hcp Gd, hcp Tm (taken without spin, though weak 5d moments would lower that metal by about 25 meV per atom in r²SCAN with 4f frozen) and orthorhombic S₈."], "on_the_method": {"known_error": "On compounds with a large volume per atom in our tests, it missed measured formation enthalpies by 0.06 eV per atom and volumes by 1.7% on average. Its competing phases and elements may have used any of our builds. Put on one zero, their energies agreed within 0.13 meV per atom in nine of ten, but about one magnetic run in fifty ended in another state."}}, "run_times": {"relaxation_and_ground_state": ["The learned potential PET-OMat, first guess at the structure, which DFT may not use (8 atoms): 6 s on 4 vCPUs (Intel Xeon).", "Our DFT code, r²SCAN+rVV10 single point, 8 runs (spin-polarised): from 11 s (8 atoms, 36 k-points, light settings) to 36 s (16 atoms, 18 k-points, light settings) on 4 vCPUs (Intel Xeon), summing to 2.7 min.", "Our DFT code, r²SCAN+rVV10 single point, 4 runs (spin-polarised): from 14 s (8 atoms, 300 k-points) to 34 s (32 atoms, 24 k-points, light settings) on 16 vCPUs, summing to 83 s.", "Our DFT code, r²SCAN+rVV10 relaxation (8 atoms, 72 k-points, spin-polarised, 4 steps): 9 s on 16 vCPUs (AMD EPYC).", "Our DFT code, r²SCAN+rVV10 single point with band energies, 2 runs (16 atoms, 150 k-points, spin-polarised): 46 s (bands at 20 k-points) and 72 s (bands at 55 k-points) on 16 vCPUs (Intel Xeon).", "Together these used 67 vCPU-minutes."]}}